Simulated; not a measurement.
{"formula": "RbAgPuS3", "space_group": "P2_1/m", "property": "band gap", "method": {"name": "HSE06, without phonons or spin–orbit coupling", "program": "dft", "known_error": "We have no test on such magnets, and in our tests on four magnetic dioxides of actinides HSE06 missed the measured gap by 0.3 eV on average."}, "notes": ["The least direct gap is taken within one spin.", "HSE06's band edges were sought on its k-mesh, at points where the ground state's bands lie at or near their edges, and where its own levels pointed to a narrower gap. So a place that symmetry doesn't fix is usually taken from those bands, and is only rough.", "Spin–orbit coupling, which is left out, splits a partly filled f shell, and may change this gap markedly.", "Coordinates of k are in the reciprocal axes of the conventional cell.", "The remaining notes are on the crystal's structure and ground state.", "A partly filled 5f shell has several states in r²SCAN, and a calculation can end in one that is up to 0.1 eV per atom above the lowest, with another gap and another ranking of the magnetic orders.", "r²SCAN puts the filled 5f levels of plutonium too high and the empty ones too low, so the real gap may be much wider than r²SCAN's.", "r²SCAN+rVV10 can choose the wrong magnetic order, or give one to a crystal that really has none."], "caution": "The crystal's structure or ground state is in some doubt; see the notes after the results.", "structure": {"cell": {"a": 8.609, "b": 4.122, "c": 9.448, "beta": 107.67}, "sites": [["Rb", "2e", 0.2192, 0.25, 0.2598], ["Ag", "2e", 0.0754, 0.25, 0.5991], ["Pu", "2e", 0.6804, 0.25, 0.1523], ["S", "2e", 0.1256, 0.25, 0.8747], ["S", "2e", 0.5326, 0.25, 0.8526], ["S", "2e", 0.7629, 0.25, 0.4458]], "relaxed_in": "r²SCAN+rVV10", "starting_structure": "a calculated one from the Alexandria database"}, "values": {"band_gap_eV": 0.94, "gap_type": "indirect", "valence_top_at": "Γ", "conduction_bottom_at": "near k = (0.44, 0.37, −0.45)", "least_direct_gap_eV": 1.04, "least_direct_gap_at": "Γ", "band_gap_with_spin_orbit_eV": null}, "ground_state": {"method": "r²SCAN+rVV10", "program": "dft", "energy_above_hull_meV_per_atom": 42, "band_gap_eV": 0.25, "band_gap_with_spin_orbit_eV": 0.28, "magnetic_order": "ferromagnetic", "kind_of_order_is_decided_in_this_method": false}, "notes_on_the_results": {"notes": ["Both edges belong to the majority spin.", "HSE06 with spin–orbit coupling isn't set up here for magnets. The change that the coupling makes in r²SCAN+rVV10 would leave a gap of 0.97 eV, but what it does to this partly filled shell there needn't hold in HSE06.", "The remaining notes are on the crystal's structure and ground state.", "The crystal lies 42 meV per atom above another structure of this formula, one built by analogy with a form of RbAgUS₃, in space group Cmcm.", "The ground state's moments on plutonium are the spins alone, without the orbital moments that spin–orbit coupling brings. The real moments on plutonium, and their order, may be quite different, or they may vanish.", "The magnetic order is undecided, since the lowest states are too close to rank with confidence.", "The gap depends on the order: in r²SCAN+rVV10 and on the same k-points, another state, with opposed spins and no net moment, has a gap that is 0.09 eV wider."]}, "run_times": {"this_property": ["HSE06 single point with band energies, 2 runs (12 atoms, 30 k-points, bands at 9 k-points, spin-polarised): 7.0 to 9.8 min each on 16 vCPUs (Intel Xeon).", "PBEsol+U single point, 2 runs (12 atoms, 12 k-points, spin-polarised): 6 to 43 s each on 4 vCPUs (AMD EPYC).", "PBEsol+U search for the lowest filling of the orbitals (12 atoms, 12 k-points, spin-polarised, light settings): 84 s on 4 vCPUs (AMD EPYC).", "Together these used 4.6 vCPU-hours."]}}